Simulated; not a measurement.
{"formula": "C36H34O2", "space_group": "P-1", "property": "Bader charges", "method": {"name": "r²SCAN+rVV10, with Bader's analysis of the density", "program": "our DFT code", "known_error": "In our tests on over 100 crystals, our DFT code's and VASP's mean charges of an element differed by 0.01 e in the median, and by about 0.3 e at most, in perchlorates, where our DFT code's match a calculation with all the electrons."}, "notes": ["Sites are numbered by element in the order of the structure's list, and are given only where an element's atoms differ by 0.05 e or more.", "A Bader charge is not an oxidation state: in a salt it's usually smaller, and in an alloy it also counts how the atoms share the space.", "Our own script averages the atoms' charges, and gives any maximum of the density on a bond between two like atoms of a non-metal or metalloid to those atoms."], "caution": "The crystal's structure or ground state is in some doubt; see the notes after the results.", "values": {"mean_charges_e": {"C": 0.03, "H": 0.04, "O": -1.17}, "charges_of_unlike_sites_e": {"C1": -0.04, "C2": 0.0, "C3": -0.01, "C4": -0.04, "C5": 0.5, "C6": -0.04, "C7": -0.04, "C8": -0.04, "C9": -0.01, "C10": -0.04, "C11": -0.01, "C12": 0.47, "C13": -0.05, "C14": -0.04, "C15": -0.02, "C16": -0.04, "C17": -0.04, "C18": 0.04, "H1": 0.04, "H2": 0.09, "H3": 0.04, "H4": 0.05, "H5": 0.0, "H6": 0.05, "H7": 0.0, "H8": 0.05, "H9": 0.04, "H10": 0.06, "H11": 0.0, "H12": 0.01, "H13": 0.03, "H14": 0.04, "H15": 0.04, "H16": 0.06, "H17": 0.01}, "mean_basin_volumes_Å3": {"C": 10.4, "H": 6.7, "O": 13.2}}, "structure": {"cell": {"a": 4.963, "b": 8.975, "c": 15.194, "alpha": 72.95, "beta": 82.32, "gamma": 77.32}, "sites": [["C", "2i", -0.0474, 0.1327, 0.2028], ["C", "2i", 0.0285, 0.6555, 0.9447], ["C", "2i", 0.0735, 0.0264, 0.7404], ["C", "2i", 0.0539, 0.8165, 0.8893], ["C", "2i", 0.052, 0.7586, 0.3957], ["C", "2i", 0.0976, 0.3347, 0.6305], ["C", "2i", 0.0611, 0.9125, 0.3419], ["C", "2i", 0.2262, 0.1191, 0.7656], ["C", "2i", 0.1878, 0.3651, 0.9852], ["C", "2i", 0.2374, 0.272, 0.7103], ["C", "2i", 0.2187, 0.5216, 0.9297], ["C", "2i", 0.3302, 0.7803, 0.5069], ["C", "2i", 0.3869, 0.2329, 0.9699], ["C", "2i", 0.3609, 0.5942, 0.1479], ["C", "2i", 0.3615, 0.2421, 0.3708], ["C", "2i", 0.3958, 0.7481, 0.0953], ["C", "2i", 0.4524, 0.536, 0.8646], ["C", "2i", 0.4657, 0.6724, 0.5922], ["H", "2i", -0.0101, 0.2137, 0.239], ["H", "2i", 0.1076, 0.4528, 0.5863], ["H", "2i", 0.0717, 0.9001, 0.9267], ["H", "2i", 0.1791, 0.9851, 0.3607], ["H", "2i", 0.1873, 0.8836, 0.5221], ["H", "2i", 0.1824, 0.5807, 0.1971], ["H", "2i", 0.2144, 0.1903, 0.4251], ["H", "2i", 0.3409, 0.0706, 0.8268], ["H", "2i", 0.2457, 0.8501, 0.1063], ["H", "2i", 0.3595, 0.3424, 0.7296], ["H", "2i", 0.3062, 0.6299, 0.645], ["H", "2i", 0.2427, 0.3244, 0.3148], ["H", "2i", 0.3665, 0.1152, 0.0127], ["H", "2i", 0.4869, 0.8238, 0.4531], ["H", "2i", 0.4052, 0.4318, 0.4256], ["H", "2i", 0.4841, 0.6538, 0.826], ["H", "2i", 0.4915, 0.1469, 0.3444], ["O", "2i", 0.1814, 0.6893, 0.475]], "relaxed_in": "r²SCAN+rVV10", "starting_structure": "a measured one from the Crystallography Open Database"}, "ground_state": {"method": "r²SCAN+rVV10", "program": "our DFT code", "energy_above_hull_meV_per_atom": 159, "magnetic_order": "none"}, "notes_on_the_results": {"notes": ["The remaining notes are on the crystal's structure and ground state.", "Its volume ends 7% smaller and its cell's a ends 9% shorter than in the measured structure from which it began. The calculation leaves out thermal and zero-point expansion.", "In our tests on crystals of molecules, so narrow a gap in r²SCAN+rVV10 was typically 25 to 40% narrower than HSE06's, which may itself be too narrow."]}, "run_times": {"this_property": ["Our DFT code, r²SCAN+rVV10 single point with Bader charges (72 atoms, 64 k-points): 69 s on 16 vCPUs (Intel Xeon)."]}}